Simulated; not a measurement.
{"formula": "W10O29", "space_group": "P2/m", "property": "relaxed structure and ground state", "method": {"name": "PBE", "program": "dft", "in_general": "The crystal is relaxed with density functional theory in a plane-wave PAW code, using PBE, a GGA functional, with spin. DFT starts from a learned potential's guess (PET-MAD or PET-OMat) where that lies near the starting structure, and from the starting structure too where the guess goes far. A few collinear magnetic orders are tried wherever a moment survives, and the relaxation keeps the starting symmetry unless such an order lowers it. All this is at 0 K, for perfectly ordered crystals, without zero-point energy, spin–orbit coupling, a Hubbard U or long-range dispersion forces."}, "structure": {"cell": {"a": 12.172, "b": 3.807, "c": 23.892, "beta": 94.35}, "sites": [["W", "2m", 0.0169, 0, 0.8241], ["W", "2m", 0.1133, 0, 0.3289], ["W", "2m", 0.1443, 0, 0.9741], ["W", "2m", 0.1763, 0, 0.6196], ["W", "2m", 0.2351, 0, 0.4854], ["W", "2m", 0.2726, 0, 0.1233], ["W", "2m", 0.3081, 0, 0.7736], ["W", "2m", 0.4001, 0, 0.2754], ["W", "2m", 0.4354, 0, 0.9254], ["W", "2m", 0.4749, 0, 0.5685], ["O", "1a", 0, 0, 0], ["O", "1d", 0.5, 0, 0], ["O", "2m", 0.0354, 0, 0.6383], ["O", "2m", 0.0499, 0, 0.2591], ["O", "2m", 0.0822, 0, 0.8959], ["O", "2m", 0.1257, 0, 0.5322], ["O", "2m", 0.1258, 0, 0.1538], ["O", "2m", 0.1628, 0, 0.7918], ["O", "2m", 0.1714, 0, 0.4162], ["O", "2m", 0.2088, 0, 0.0507], ["O", "2m", 0.2495, 0, 0.6873], ["O", "2m", 0.2578, 0, 0.3113], ["O", "2m", 0.2914, 0, 0.9486], ["O", "2m", 0.3216, 0, 0.575], ["O", "2m", 0.3351, 0, 0.2058], ["O", "2m", 0.3705, 0, 0.8449], ["O", "2m", 0.4014, 0, 0.4794], ["O", "2m", 0.4171, 0, 0.1026], ["O", "2m", 0.4553, 0, 0.7427], ["O", "2m", 0.4657, 0, 0.3621], ["O", "2n", 0.0186, 0.5, 0.8186], ["O", "2n", 0.1129, 0.5, 0.3376], ["O", "2n", 0.1449, 0.5, 0.9734], ["O", "2n", 0.1801, 0.5, 0.6114], ["O", "2n", 0.2525, 0.5, 0.4882], ["O", "2n", 0.2708, 0.5, 0.1277], ["O", "2n", 0.3085, 0.5, 0.7668], ["O", "2n", 0.401, 0.5, 0.2836], ["O", "2n", 0.437, 0.5, 0.9228], ["O", "2n", 0.4744, 0.5, 0.5627]], "relaxed_in": "PBE", "starting_structure": "a measured one from the Crystallography Open Database", "before_relaxation": {"space_group": "P2/m", "cell": {"a": 12.1, "b": 3.78, "c": 23.4, "beta": 95}, "sites": [["W", "2m", 0.019, 0, 0.822], ["W", "2m", 0.11, 0, 0.331], ["W", "2m", 0.147, 0, 0.974], ["W", "2m", 0.178, 0, 0.618], ["W", "2m", 0.24, 0, 0.483], ["W", "2m", 0.273, 0, 0.128], ["W", "2m", 0.308, 0, 0.771], ["W", "2m", 0.403, 0, 0.28], ["W", "2m", 0.437, 0, 0.923], ["W", "2m", 0.47, 0, 0.568], ["O", "1a", 0, 0, 0], ["O", "1d", 0.5, 0, 0], ["O", "2m", 0.034, 0, 0.643], ["O", "2m", 0.046, 0, 0.255], ["O", "2m", 0.083, 0, 0.898], ["O", "2m", 0.105, 0, 0.525], ["O", "2m", 0.127, 0, 0.153], ["O", "2m", 0.163, 0, 0.796], ["O", "2m", 0.175, 0, 0.407], ["O", "2m", 0.21, 0, 0.051], ["O", "2m", 0.243, 0, 0.694], ["O", "2m", 0.257, 0, 0.306], ["O", "2m", 0.292, 0, 0.948], ["O", "2m", 0.313, 0, 0.578], ["O", "2m", 0.338, 0, 0.204], ["O", "2m", 0.372, 0, 0.847], ["O", "2m", 0.4, 0, 0.474], ["O", "2m", 0.418, 0, 0.103], ["O", "2m", 0.452, 0, 0.745], ["O", "2m", 0.467, 0, 0.356], ["O", "2n", 0.019, 0.5, 0.822], ["O", "2n", 0.11, 0.5, 0.331], ["O", "2n", 0.147, 0.5, 0.974], ["O", "2n", 0.178, 0.5, 0.618], ["O", "2n", 0.24, 0.5, 0.483], ["O", "2n", 0.273, 0.5, 0.128], ["O", "2n", 0.308, 0.5, 0.771], ["O", "2n", 0.403, 0.5, 0.28], ["O", "2n", 0.437, 0.5, 0.923], ["O", "2n", 0.47, 0.5, 0.568]]}}, "values": {"volume_Å3_per_atom": 14.15, "density_g_per_cm3": 6.93, "formation_energy_eV_per_atom": -2.17, "band_gap_eV": 0.0, "magnetic_order": "none"}, "measured": ["Measured at an unlisted temperature: a = 12.100 Å, b = 3.780 Å, c = 23.400 Å and β = 95.00° (Arkiv foer Kemi 1, 513, 1949; COD 1538317). The relaxed volume is 3.5% larger. In the measured cell, the relaxed fractional coordinates put every atom within 0.29 Å of its measured place. One W atom's nearest neighbours in the measured crystal include O at 1.88 Å, and in the relaxed one those two lie 2.16 Å apart."], "notes_on_the_results": {"notes": ["Relaxed W₁₀O₂₉: space group P2/m, 78 atoms in the primitive cell, 14.15 Å³ per atom, 6.93 g/cm³", "Neighbours: W1, W2, W3, W4, W6, W7, W8 and W9 have 6 O at 1.78 to 2.16 Å [WO₆ octahedron, uneven bonds, angles 73 to 101°]. W5 and W10 have 6 O (5 at 1.76 to 2.04 and 1 at 2.24 to 2.31 Å) [WO₆ octahedron, uneven bonds, angles 71 to 108°]. O1, O2, O5, O7, O8, O10, O12, O13, O16, O18, O19, O21, O22, O23, O24, O25, O26, O27, O28, O29 and O30 have 2 W at 1.81 to 2.02 Å (167 to 180° apart). O3, O4, O9, O11, O15 and O20 have 2 W (1 at 1.76 to 1.81 and 1 at 2.03 to 2.16 Å) (170 to 177° apart). O6 has 2 W at 1.80 and 2.13 Å (116° apart). O14 has 3 W (1 at 1.88, 1 at 2.13 and 1 at 2.31 Å). O17 has 3 W (1 at 1.96, 1 at 2.04 and 1 at 2.24 Å). The shortest W–W distance is 3.34 Å.", "DFT ends in this structure both from the starting structure and from a learned potential's guess.", "Formation energy: −2.170 eV per atom, from bcc W (space group Im-3m) and O₂ molecules.", "Magnetism: no moments. No lower state came from starting with parallel or opposed spins.", "Band gap (PBE): none, so it is a metal. Its Fermi level lies about 0.6 eV above a gap of about 0.9 eV, with 4 electrons between them for every 78 atoms. The density of states at the Fermi level, averaged over about 0.1 eV, is 0.10 per eV per atom."]}, "run_times": {"this_calculation": ["The learned potential PET-MAD, first guess at the structure, which DFT may not use (78 atoms): 38 s on 4 vCPUs (AMD EPYC).", "PBE single point, 29 runs: from 14 s (78 atoms, 24 k-points, light settings) to 2.1 min (78 atoms, 16 k-points, spin-polarised, light settings) on 16 vCPUs, summing to 24 min.", "PBE relaxation, 2 runs (78 atoms): 2.4 min (21 k-points, 10 steps) and 5.3 min (42 k-points, 12 steps) on 16 vCPUs (Intel Xeon).", "PBE single point with band energies (78 atoms, 48 k-points, bands at 98 k-points): 3.9 min on 16 vCPUs (AMD EPYC).", "Together these used 9.5 vCPU-hours."]}}